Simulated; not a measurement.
{"formula": "Ag2ZnSeBr2", "space_group": "Cmc2_1", "property": "electric field gradients and quadrupole couplings", "method": {"name": "r²SCAN+rVV10", "program": "dft", "known_error": "In our tests on 74 crystals, 83 quadrupole couplings of various elements lay typically 10% from the measured ones, and within 25% four times in five, though small ones can be far off."}, "notes": ["The gradients are for atoms at rest. Vzz is the tensor's principal value of largest size. A coupling is the size of eQVzz/h, for the isotope's tabulated quadrupole moment Q (Stone, IAEA, INDC(NDS)-0833, 2021).", "The remaining notes are on the crystal's structure and ground state.", "r²SCAN+rVV10 puts Cu's and Ag's filled d levels too high, so such a compound's gap is typically 1 to 2 eV too narrow, and can close."], "structure": {"cell": {"a": 12.058, "b": 7.569, "c": 6.967}, "sites": [["Ag", "8b", 0.1272, 0.1728, 0], ["Zn", "4a", 0, 0.3469, 0.5268], ["Se", "4a", 0, 0.3775, 0.1869], ["Br", "8b", 0.1636, 0.1651, 0.6187]], "relaxed_in": "r²SCAN+rVV10", "starting_structure": "a calculated one from the Alexandria database"}, "values": {"sites": {"Ag": {"Vzz_1e21_V_per_m2": -8.56, "asymmetry": 0.68}, "Zn": {"Vzz_1e21_V_per_m2": -4.24, "asymmetry": 0.6, "isotope": "67Zn", "quadrupole_coupling_size_MHz": 12.5, "highest_NQR_line_MHz": 3.54}, "Se": {"Vzz_1e21_V_per_m2": -16.6, "asymmetry": 0.18}, "Br": {"Vzz_1e21_V_per_m2": 6.52, "asymmetry": 0.56, "Vzz_axis": "at 13° to its shortest bond (to Zn)", "isotope": "79Br", "quadrupole_coupling_size_MHz": 48.6, "highest_NQR_line_MHz": 25.6}}}, "ground_state": {"method": "r²SCAN+rVV10", "program": "dft", "energy_above_hull_meV_per_atom": 65, "magnetic_order": "none"}, "notes_on_the_results": {"notes": ["By Löwdin's projections, Br's p orbital along the axis of Vzz holds 1.83 electrons, and the two across it 1.87 each on average. These counts move charge from anions to cations, so they compare only between sites with like neighbours, and to about 0.03 electron. In our tests an imbalance of under 0.2 electron followed the gradient poorly."]}, "run_times": {"this_property": ["r²SCAN+rVV10 single point with electric field gradients (12 atoms, 120 k-points): 40 s on 4 vCPUs (Intel Xeon).", "r²SCAN+rVV10 single point (12 atoms, 120 k-points): 54 s on 4 vCPUs (Intel Xeon).", "Together these used 6.3 vCPU-minutes."]}}